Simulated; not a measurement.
{"formula": "AgZn2Al", "space_group": "Pmmm", "property": "plasma frequency and Fermi velocity", "method": {"name": "r²SCAN", "program": "The DFT code and BoltzTraP2 26.3.1", "known_error": "In our tests on 28 metals, its plasma frequencies missed the measured ones by 13% in the median and were mostly too high, most of all in the magnets Fe and FeSn, at 1.7 and 2.6 times the measured."}, "notes": ["BoltzTraP2 interpolated the bands from 3808 irreducible k-points. The sums over the Fermi surface are at 300 K, without spin–orbit coupling. The plasma frequency is Drude's, unscreened. All electrons are taken to have one mean free path λ, which isn't calculated. Correlations that make electrons heavier are left out."], "structure": {"cell": {"a": 2.97, "b": 3.855, "c": 5.365}, "sites": [["Ag", "1a", 0, 0, 0], ["Zn", "2t", 0.5, 0.5, 0.2553], ["Al", "1c", 0, 0, 0.5]], "relaxed_in": "r²SCAN", "starting_structure": "a calculated one from the Alexandria database"}, "values": {"plasma_frequency_eV": 7.56, "rms_fermi_velocity_1e5_m_per_s": 11.5, "resistivity_times_mean_free_path_1e-16_ohm_m2": 10.6, "lowest_plasma_frequency_eV": 6.64, "highest_plasma_frequency_eV": 8.13, "resistivity_times_mean_free_path_along_best_axis_1e-16_ohm_m2": 9.31, "resistivity_times_mean_free_path_along_worst_axis_1e-16_ohm_m2": 12.8}, "ground_state": {"method": "r²SCAN", "program": "dft", "energy_above_hull_meV_per_atom": 38, "magnetic_order": "none"}, "notes_on_the_results": {"notes": ["The plasma frequency is 8.13 eV along b, 7.84 along a and 6.64 along c, with a root mean square of 7.56. On their own k-mesh, these sums have 0.25 states per eV and atom at the Fermi level.", "The resistivity times λ is 9.31 × 10⁻¹⁶ Ω m² along b, 10.2 along a and 12.8 along c, with a harmonic mean of 10.6."]}, "run_times": {"this_property": ["r²SCAN single point with band energies, 5 runs (4 atoms, 700 k-points): from 11 s (bands at 210 k-points) to 14 s (bands at 320 k-points) on 4 vCPUs (Intel Xeon), summing to 66 s.", "r²SCAN single point with band energies, 4 runs (4 atoms, 700 k-points): from 4 s to 5 s (both of those: bands at 1,269 k-points) on 16 vCPUs (AMD EPYC), summing to 19 s.", "BoltzTraP2, band interpolation and Boltzmann transport, 3 runs (4 atoms, 4 bands): from 9 s (210 irreducible k-points) to 15 s (1,350 irreducible k-points) on 4 vCPUs (Intel Xeon), summing to 34 s.", "BoltzTraP2, band interpolation and Boltzmann transport (4 atoms, 4 bands, 3,808 irreducible k-points): 58 s on 32 vCPUs (AMD EPYC).", "Together these used 43 vCPU-minutes."]}}